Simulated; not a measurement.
{"material": "amorphous SiO₂/largely crystalline HfO₂ with an oxide layer of 75% Dy and 25% La", "family": "dipole layers between amorphous silica and largely crystalline hafnia", "design": {"dopant": "La", "codopant": "Dy", "share": 75}, "added_cations_1e14_per_cm2": {"Dy": 5.44, "La": 1.81}, "method": "Learned potentials made this structure. NEP89 quenched the two films, and PET-MAD relaxed them, and then, with every mass set to 25 u, melted the middle of the stack at 5000 K, held it at 3200 K for 4.5 ps, cooled it to 1400 K in 9 ps and then to 100 K, and relaxed it. r²SCAN in our DFT code at 500 eV (PAW, Γ point, dipole correction) then relaxed it for up to 12 steps, towards 0.12 eV/Å. Atoms tagged 0 stayed where the potentials put them, and those tagged 2 moved as one body. The undoped stacks' and crystalline oxides' values were calculated beforehand in our DFT code, with the same PAW files. A threshold shift is the vacuum step of a blank, which is the same stack with a layer of HfO₂, less this stack's. The learned potential is poor for open 4f shells, so it melted Y in place of Dy, and only the DFT relaxation tells the two apart. There Dy is trivalent, with its 4f electrons held in the core, so their levels are left out of the gap.", "check_against_measurements": "This method missed its check: for six elements, differences between mean shifts were 0.32 V off, where 0.25 was allowed and predicting no change gives 0.44. That supports a large change's direction, and not its size. The other quantities are unchecked. Measured with Dy alone, in other stacks: about −0.25 V from a 1 nm cap, of which an unknown share reached the interface (Van Elshocht et al., Journal of Vacuum Science and Technology B 27, 209, 2009).", "limits": "There is no silicon channel, gate metal or fixed charge, and the layer was put at the interface by hand. The potentials have no explicit long-range electrostatics. PET-MAD's energies favour large dipoles more than r²SCAN's do, so it probably exaggerates differences between layers. The slab's free faces can set its gap. The melt's height is fixed by an assumed volume for each oxide, which the added thickness mostly repeats.", "note": "This is one small glass. Its step scatters from glass to glass by 0.6 to 1.2 V, depending on the layer, so only the mean of many is a prediction. A state's shares are as our DFT code divides it among the atoms, and another division would give other shares.", "caution": "Some of these results are doubtful; see the notes after them.", "zero_of_the_shifts": "The blank only adds HfO₂ to HfO₂, which should shift nothing, yet its vacuum step lies 0.26 ± 0.05 V from that of the stack with no layer, for an unknown cause. So the zero of these shifts is unsure by about that much, and those from the blank were mostly more negative than the measured ones.", "threshold_shift_of_all_cells_V": {"mean": -0.403, "standard_error": 0.076, "cells": 128, "mean_from_the_stack_with_no_layer": -0.138}, "r2SCAN": {"vacuum_step_hafnia_less_silica_eV": -1.162, "slab_gap_eV": 3.906, "highest_filled_state_shares": {"Si": 0.01, "O": 0.94, "Hf": 0.01, "Dy": 0.04, "La": 0.0}, "lowest_empty_state_shares": {"Si": 0.0, "O": 0.39, "Hf": 0.6, "Dy": 0.0, "La": 0.0}, "threshold_shift_V": -0.364, "largest_force_left_eV_per_angstrom": 0.578, "dopants": {"Dy": {"effective_coordination_number": 5.05, "oxygen_bond_angstrom": 2.245, "share_of_its_oxygens_on_Si": 0.56, "share_of_its_oxygens_on_Hf": 0.48}, "La": {"effective_coordination_number": 5.32, "oxygen_bond_angstrom": 2.454, "share_of_its_oxygens_on_Si": 0.64, "share_of_its_oxygens_on_Hf": 0.36}}, "Si_O_Si_bridges": 38, "oxygens_on_one_Si": 20, "O_O_bonds": 0}, "structure_from_the_learned_potentials": {"cell_angstrom": [10.5, 10.5, 29.0], "elements": "Si Si O O Si O Si O Si Si O O O O O O Si O O Si O O Si O O O O O Si O O O O Si O O Si Si O O Si O Si Si O O Si Si O O O O O O Si O O O O O O O Si O O Si O Si Si O O Si O O O Hf Hf O Hf Hf O Hf Hf O O O O O O Hf O O O O O O O O O Hf Hf O O O Hf Hf O O O Hf O O O O Hf O Hf O O Hf Hf O Hf Hf Hf Hf O O O O O Hf O Hf O O O O O Hf O O O Hf O O O O O O Dy O O Dy La La Dy O Dy Dy Dy O O O", "tags": "10101111000111100010000110110000000110011110001110101001110001100001000111221222111212212211122122212112111212222121112212112121112222112121112211111111111111111111", "positions_angstrom": [[2.193, 5.873, 18.499], [3.743, 7.962, 6.131], [0.182, 10.079, 15.288], [6.683, 7.696, 8.026], [10.124, 5.766, 14.278], [1.337, 7.974, 9.388], [6.85, 10.181, 11.826], [2.663, 5.598, 9.259], [7.82, 4.75, 7.184], [2.595, 2.684, 7.46], [5.491, 1.182, 6.297], [2.495, 4.939, 12.876], [6.691, 6.379, 13.234], [4.481, 7.555, 12.424], [6.029, 10.0, 10.412], [7.615, 5.301, 8.702], [2.109, 6.927, 8.44], [10.08, 1.79, 8.297], [6.234, 6.747, 10.491], [6.416, 6.373, 8.91], [4.412, 10.348, 8.259], [3.906, 3.559, 7.78], [4.159, 0.345, 6.723], [6.163, 0.609, 12.919], [6.972, 8.641, 12.323], [9.396, 4.462, 7.02], [4.372, 3.075, 12.74], [4.521, 1.559, 10.634], [6.806, 7.455, 6.414], [1.114, 6.364, 7.308], [6.284, 1.548, 8.794], [2.072, 2.208, 8.897], [2.573, 7.153, 5.279], [4.028, 4.717, 8.9], [5.128, 5.672, 8.248], [0.215, 3.145, 10.578], [10.183, 7.742, 9.45], [6.64, 1.864, 7.228], [7.368, 5.939, 6.158], [9.124, 6.988, 14.797], [9.804, 10.109, 11.243], [1.016, 6.57, 14.471], [0.59, 0.06, 13.763], [9.496, 8.738, 6.486], [3.752, 9.564, 5.831], [1.523, 3.654, 6.787], [3.341, 3.904, 13.782], [0.57, 1.943, 9.575], [4.49, 4.142, 10.326], [0.493, 5.216, 5.091], [9.866, 5.06, 12.839], [6.892, 3.44, 6.951], [8.365, 0.367, 11.553], [9.544, 8.254, 8.047], [1.056, 6.641, 5.716], [10.108, 6.246, 9.972], [9.47, 8.772, 10.456], [0.352, 0.572, 10.452], [3.296, 7.754, 7.695], [2.926, 1.389, 6.57], [8.011, 1.134, 6.831], [2.179, 10.482, 13.57], [5.157, 2.985, 11.265], [10.473, 7.84, 5.534], [5.292, 7.533, 5.798], [9.605, 1.288, 6.803], [10.063, 10.273, 6.421], [5.232, 0.569, 9.513], [0.107, 3.94, 6.083], [7.954, 8.522, 5.944], [10.096, 2.412, 5.694], [6.024, 7.286, 12.045], [6.977, 2.898, 17.563], [9.946, 4.576, 15.363], [1.891, 3.926, 22.092], [8.61, 0.425, 23.474], [4.973, 5.566, 16.582], [4.609, 7.431, 21.899], [3.364, 0.427, 23.483], [6.024, 2.177, 22.373], [10.098, 3.128, 17.613], [1.841, 0.324, 19.264], [8.482, 3.964, 16.615], [9.861, 3.929, 21.888], [8.614, 9.102, 19.949], [9.86, 0.428, 21.892], [4.66, 2.18, 23.85], [5.925, 9.101, 20.252], [4.609, 0.431, 21.896], [0.777, 5.677, 22.374], [8.067, 0.278, 18.087], [8.03, 2.553, 15.203], [8.512, 4.819, 18.719], [9.858, 7.428, 21.889], [1.89, 7.429, 22.094], [5.634, 10.466, 17.977], [9.908, 2.18, 23.848], [7.468, 9.178, 23.898], [7.467, 5.673, 23.903], [7.426, 8.869, 18.193], [6.024, 9.177, 22.376], [0.603, 1.992, 20.225], [3.286, 1.788, 19.718], [2.217, 2.178, 23.909], [10.112, 7.625, 19.661], [9.272, 0.571, 19.689], [5.966, 5.664, 20.281], [2.218, 9.178, 23.908], [0.762, 9.221, 20.231], [3.362, 7.427, 23.485], [7.139, 0.427, 22.082], [4.61, 3.935, 21.898], [1.889, 0.427, 22.095], [4.908, 4.228, 18.391], [0.777, 2.177, 22.377], [8.502, 2.493, 19.929], [7.124, 7.239, 14.996], [9.128, 7.787, 17.869], [9.909, 9.174, 23.848], [8.613, 7.424, 23.475], [6.92, 3.747, 19.339], [7.466, 2.175, 23.897], [4.917, 0.367, 19.732], [4.861, 7.311, 19.823], [0.776, 9.176, 22.377], [10.174, 3.802, 19.549], [7.14, 3.927, 22.083], [3.214, 6.093, 19.791], [2.496, 8.366, 15.679], [5.73, 2.291, 20.253], [7.136, 7.425, 22.09], [3.362, 3.927, 23.484], [9.908, 5.675, 23.845], [8.612, 3.925, 23.473], [0.22, 5.702, 20.265], [3.461, 9.458, 19.343], [4.659, 5.678, 23.86], [7.269, 8.991, 16.102], [2.216, 5.678, 23.904], [3.72, 3.745, 19.865], [5.711, 7.459, 18.056], [1.891, 4.256, 18.856], [4.661, 9.18, 23.854], [6.022, 5.675, 22.381], [4.19, 4.844, 14.852], [1.097, 7.045, 18.236], [10.46, 1.57, 13.704], [6.712, 3.095, 11.531], [0.126, 0.375, 18.255], [10.398, 9.604, 12.65], [0.399, 8.056, 16.11], [2.709, 2.67, 14.6], [4.885, 0.426, 15.467], [0.843, 5.052, 11.227], [8.575, 2.795, 12.9], [0.917, 1.776, 16.165], [4.049, 0.947, 13.611], [7.051, 5.533, 16.158], [3.22, 6.972, 14.118], [3.969, 9.453, 16.758], [6.867, 0.915, 16.279], [5.061, 7.262, 15.497], [3.124, 5.944, 17.184], [2.498, 0.53, 17.379]]}, "structure_after_r2SCAN": {"cell_angstrom": [10.5, 10.5, 29.0], "elements": "Si Si O O Si O Si O Si Si O O O O O O Si O O Si O O Si O O O O O Si O O O O Si O O Si Si O O Si O Si Si O O Si Si O O O O O O Si O O O O O O O Si O O Si O Si Si O O Si O O O Hf Hf O Hf Hf O Hf Hf O O O O O O Hf O O O O O O O O O Hf Hf O O O Hf Hf O O O Hf O O O O Hf O Hf O O Hf Hf O Hf Hf Hf Hf O O O O O Hf O Hf O O O O O Hf O O O Hf O O O O O O Dy O O Dy La La Dy O Dy Dy Dy O O O", "tags": "10101111000111100010000110110000000110011110001110101001110001100001000111221222111212212211122122212112111212222121112212112121112222112121112211111111111111111111", "positions_angstrom": [[2.107, 5.778, 18.408], [3.743, 7.962, 6.131], [0.191, 10.008, 15.064], [6.683, 7.696, 8.026], [10.047, 5.74, 13.953], [1.317, 7.935, 9.41], [6.897, 10.118, 11.806], [2.661, 5.583, 9.236], [7.82, 4.75, 7.184], [2.595, 2.684, 7.46], [5.491, 1.182, 6.297], [2.516, 4.823, 12.664], [6.437, 6.277, 13.055], [4.353, 7.649, 12.19], [6.035, 9.963, 10.408], [7.615, 5.301, 8.702], [2.109, 6.927, 8.44], [10.08, 1.79, 8.297], [6.214, 6.785, 10.438], [6.416, 6.373, 8.91], [4.412, 10.348, 8.259], [3.906, 3.559, 7.78], [4.159, 0.345, 6.723], [6.297, 0.615, 12.875], [6.893, 8.575, 12.366], [9.396, 4.462, 7.02], [4.538, 3.12, 12.73], [4.543, 1.534, 10.664], [6.806, 7.455, 6.414], [1.114, 6.364, 7.308], [6.284, 1.548, 8.794], [2.072, 2.208, 8.897], [2.573, 7.153, 5.279], [4.028, 4.717, 8.9], [5.128, 5.672, 8.248], [0.182, 2.93, 10.651], [10.174, 7.616, 9.398], [6.64, 1.864, 7.228], [7.368, 5.939, 6.158], [9.044, 6.974, 14.397], [9.824, 9.922, 11.114], [0.942, 6.528, 14.097], [0.668, -0.041, 13.559], [9.496, 8.738, 6.486], [3.752, 9.564, 5.831], [1.523, 3.654, 6.787], [3.35, 3.861, 13.656], [0.583, 1.822, 9.558], [4.468, 4.129, 10.321], [0.493, 5.216, 5.091], [9.764, 5.003, 12.544], [6.892, 3.44, 6.951], [8.411, 0.217, 11.438], [9.544, 8.254, 8.047], [1.056, 6.641, 5.716], [10.146, 6.063, 9.728], [9.394, 8.53, 10.466], [0.367, 0.356, 10.271], [3.296, 7.754, 7.695], [2.926, 1.389, 6.57], [8.011, 1.134, 6.831], [2.253, 10.318, 13.373], [5.212, 2.994, 11.216], [10.473, 7.84, 5.534], [5.292, 7.533, 5.798], [9.605, 1.288, 6.803], [10.063, 10.273, 6.421], [5.246, 0.552, 9.515], [0.107, 3.94, 6.083], [7.954, 8.522, 5.944], [10.096, 2.412, 5.694], [5.88, 7.289, 11.936], [6.909, 2.801, 17.181], [9.876, 4.618, 15.095], [1.855, 3.724, 21.652], [8.575, 0.223, 23.033], [5.024, 5.609, 16.418], [4.573, 7.228, 21.458], [3.328, 0.225, 23.043], [5.989, 1.974, 21.933], [10.015, 2.975, 17.233], [1.813, 0.092, 18.904], [8.415, 3.871, 16.277], [9.826, 3.727, 21.447], [8.576, 8.974, 19.576], [9.824, 0.226, 21.451], [4.624, 1.978, 23.409], [5.858, 8.898, 19.826], [4.574, 0.228, 21.455], [0.742, 5.475, 21.933], [8.014, 0.18, 17.718], [8.047, 2.471, 14.868], [8.456, 4.694, 18.387], [9.823, 7.226, 21.448], [1.854, 7.227, 21.653], [5.62, 10.293, 17.6], [9.872, 1.977, 23.407], [7.432, 8.976, 23.457], [7.431, 5.471, 23.462], [7.367, 8.774, 17.867], [5.989, 8.975, 21.935], [0.561, 1.824, 19.797], [3.232, 1.587, 19.368], [2.181, 1.975, 23.468], [10.022, 7.449, 19.259], [9.223, 0.45, 19.29], [5.859, 5.474, 19.855], [2.182, 8.976, 23.468], [0.744, 8.974, 19.813], [3.326, 7.225, 23.045], [7.104, 0.225, 21.642], [4.574, 3.732, 21.458], [1.854, 0.225, 21.655], [4.823, 4.042, 18.012], [0.741, 1.974, 21.937], [8.455, 2.354, 19.541], [7.073, 7.24, 14.678], [9.06, 7.642, 17.488], [9.873, 8.971, 23.408], [8.578, 7.221, 23.034], [6.837, 3.614, 18.976], [7.43, 1.972, 23.456], [4.866, 0.197, 19.324], [4.636, 7.168, 19.346], [0.74, 8.974, 21.936], [10.1, 3.628, 19.148], [7.104, 3.725, 21.643], [3.042, 5.756, 19.787], [2.394, 8.154, 15.463], [5.73, 2.056, 19.821], [7.1, 7.223, 21.649], [3.326, 3.725, 23.044], [9.873, 5.472, 23.404], [8.577, 3.722, 23.032], [0.283, 5.511, 19.817], [3.439, 9.148, 18.944], [4.624, 5.476, 23.419], [7.246, 8.953, 15.75], [2.181, 5.476, 23.464], [3.64, 3.579, 19.482], [5.823, 7.283, 17.73], [1.9, 4.117, 18.33], [4.626, 8.977, 23.414], [5.987, 5.472, 21.94], [3.951, 4.869, 14.818], [1.023, 6.883, 17.881], [10.591, 1.48, 13.466], [6.773, 3.085, 11.299], [0.114, 0.185, 17.891], [10.46, 9.459, 12.506], [0.283, 7.972, 15.802], [2.74, 2.562, 14.368], [4.834, 0.261, 15.15], [0.844, 4.906, 11.069], [8.633, 2.629, 12.612], [0.96, 1.68, 15.917], [4.042, 0.908, 13.353], [7.002, 5.492, 15.827], [3.139, 6.912, 13.849], [3.97, 9.236, 16.399], [6.837, 0.783, 15.864], [4.988, 7.278, 15.23], [3.412, 6.336, 17.49], [2.527, 0.33, 17.074]]}, "notes_on_the_results": {"known_limit": "Where our DFT code holds a lanthanide's 4f shell in the core, it uses pslibrary's PAW files with an added f projector. That projector was set by agreement with VASP, so a repeat in VASP isn't wholly independent. "}, "run_times": ["melt and quench of 2 cells with the learned potential PET-MAD, 64 runs (164 atoms): 2,496 to 7,906 s each on 4 vCPUs (AMD EPYC, Intel Xeon).", "r²SCAN relaxation in our DFT code, 128 runs (164 atoms): 144 to 1,318 s each on 16 vCPUs (AMD EPYC, Intel Xeon).", "HSE06 single point in our DFT code, 4 runs (164 atoms): 440 to 667 s each on 16 vCPUs (AMD EPYC)."]}